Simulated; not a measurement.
{"formula": "MgZnSe2", "space_group": "P3m1", "property": "point defect", "of": {"defect": "F on Se's site", "site": ["Se", "1b", "1/3", "2/3", 0.1341]}, "method": {"name": "HSE06 supercell at one k-point, with the atoms held where r²SCAN+rVV10 left them after a search in PBEsol, and corrected for its size", "program": "VASP 6.6.1, with our DFT code for the band gap and the permittivities, and pydefect 0.10.1 for the correction"}, "notes": ["Charges from +1 to −1 were calculated, in a supercell of 48 atoms whose images lie 10.6 Å apart. There, at one mean-value k-point, away from Γ, VASP relaxed twelve defect structures with PBEsol, and then, with r²SCAN+rVV10, the best at each charge that the defect held. A relaxation stops, often at its first step in the second functional, once it is predicted to gain under 4 meV more in the first or 8 meV in the second, and that gain is counted. One that runs out of steps may have up to 50 meV left. The size correction (after Kumagai and Oba) uses a static permittivity of 8.0 to 8.1 by axis. Of two sites it is on the one that is lowest at a charge of +1, by 0.88 eV in PBEsol. Its other charges were started only there, and on another site its levels may differ.", "Only the nearest neighbours are listed, so longer bonds may be left out.", "The remaining notes are on the crystal's structure and ground state.", "The gap in r²SCAN+rVV10 is typically 20 to 30% too narrow, by our tests."], "caution": "Some of these results are doubtful; see the notes after them.", "structure": {"cell": {"a": 4.086, "c": 6.706}, "sites": [["Mg", "1a", 0, 0, 0], ["Zn", "1b", "1/3", "2/3", 0.4989], ["Se", "1a", 0, 0, 0.6157], ["Se", "1b", "1/3", "2/3", 0.1341]], "relaxed_in": "r²SCAN+rVV10", "starting_structure": "a calculated one from the Open Quantum Materials Database"}, "values": {"host_band_gap_eV": 2.77, "stable_charges": [1, -1], "transition_levels": [{"charges": "+1/-1", "above_valence_band_eV": 2.6, "below_conduction_band_eV": 0.17}]}, "ground_state": {"method": "r²SCAN+rVV10", "program": "our DFT code", "energy_above_hull_meV_per_atom": 33, "magnetic_order": "none"}, "notes_on_the_results": {"notes": ["VASP then ran HSE06 on three of the defect's structures and on the perfect cell, with the atoms held. Those are the states that were stable in r²SCAN or might become so, and the hybrid hasn't tested any other charge. The valence-band top is the perfect cell's highest level, moved by r²SCAN's step from its k-point to the true top, and the gap of 2.8 eV is HSE06's by our DFT code.", "As the Fermi level rises through the gap, the defect's charge goes from +1 to −1. (+1/−1) lies 2.60 eV above the valence-band top and 0.17 eV below the conduction-band bottom. It takes more than one electron at once (negative U), and there the charge 0 lies 0.13 eV higher by a hydrogen-like estimate.", "Counting from the valence-band top, the study from r²SCAN+rVV10's energies, in the same gap, has (+1/−1) at 2.46 eV.", "At a charge of +1, it has 3 Mg at 2.08 Å, where Se had 1 Zn at 2.45 Å and 3 Mg at 2.52 Å (of which 1 Zn is now 3.94 Å away), and lies 0.7 Å off the site, and one Zn atom has moved 0.8 Å away from the defect's site. At a charge of −1, it has 3 Mg at 1.97 to 2.07 Å, where Se had 1 Zn at 2.45 Å and 3 Mg at 2.52 Å (of which 1 Zn is now 3.11 Å away), and lies 1.2 Å off the site, and one Zn atom has moved 0.7 Å towards the defect's site.", "HSE06 often makes so wide a gap too narrow, by a few tenths of an eV or, in the widest, by over 2 eV, so levels may lie further from one edge or both than is given, and one just inside the true gap may be missed.", "The remaining notes are on the crystal's structure and ground state.", "Another structure of this formula, one from Alexandria in space group Pna2_1, lies 9 meV per atom below the crystal."], "on_the_method": {"known_error": "Twenty donors' levels were 0.13 eV from measured ones on average, but the eight deeper than 0.1 eV were 0.3 off and the worst 1.2."}}, "run_times": {"this_property": ["Our DFT code, r²SCAN single point, 2 runs (4 atoms): 5 s (450 k-points) and 6 s (144 k-points) on 4 vCPUs (AMD EPYC).", "Our DFT code, r²SCAN single point with band energies, 2 runs (4 atoms, 144 k-points): 4 s (bands at 4 k-points) and 6 s (bands at 82 k-points) on 4 vCPUs (AMD EPYC).", "Our DFT code, HSE06 single point (4 atoms, 144 k-points): 14 s on 16 vCPUs (AMD EPYC).", "Our DFT code, r²SCAN single point with band energies (4 atoms, 240 k-points, bands at 4 k-points): 7 s on 4 vCPUs (AMD EPYC).", "Our DFT code, r²SCAN DFPT Γ-point phonons, permittivity and Born charges with their ground state (4 atoms, 196 k-points, further k-points of its own for the field's response): 58 s on 4 vCPUs (AMD EPYC).", "pydefect, finite-size charge corrections, 13 runs: 2 to 3 s each on 4 vCPUs (AMD EPYC), summing to 27 s.", "Its runs, timed or not, include those on the perfect crystal, and the semilocal search for the defect's structures."]}}